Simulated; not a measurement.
{"formula": "LaCoSi3", "space_group": "I4mm", "property": "surface energy and work function", "of": {"face": "(1 0 0)", "termination": "LaCoSi3, with LaCoSi3 at 2.08 Å beneath it as cut"}, "method": {"name": "r²SCAN on a slab", "program": "dft", "known_error": "In our r²SCAN tests, work functions were 0.2 eV too low on average and up to 0.7 (37 faces of 16 crystals), and five elements' mean surface energies within 21% of measurement; compounds' are untested."}, "notes": ["The slab has no spin, so any moment that Co would take up at the face is left out.", "The surface stress is rough: in our test on one face of a metal, it went from 0.8 to 1.9 N/m with the mesh and the thickness.", "The cut breaks 19.9 La–Si (3.05 to 3.23 Å), 10.0 La–Co (3.31 Å), 5.0 Co–Si (2.29 Å) and 5.0 Si–Si (2.61 Å) bonds per nm², for the two new faces together.", "The slab is bare and stoichiometric. A learned potential (PET-OMat) chose its cut and starting positions, from which r²SCAN relaxed it. A reconstruction may have been missed, and no other thickness was tried."], "structure": {"cell": {"a": 4.167, "c": 9.64}, "sites": [["La", "2a", 0, 0, 0], ["Co", "2a", 0, 0, 0.3429], ["Si", "2a", 0, 0, 0.5796], ["Si", "4b", 0, 0.5, 0.2435]], "relaxed_in": "r²SCAN", "starting_structure": "a calculated one from the Materials Project", "slab": {"atoms": 30, "thickness_A": 12.5, "surface_cell": {"a": 4.17, "b": 9.64, "gamma": 90.0}}}, "values": {"surface_energy_J_per_m2": 1.26, "work_function_eV": 3.85, "tensile_surface_stress_averaged_over_directions_N_per_m": 2.1, "outer_atoms_move_out_from_slab_middle_A": {"La": -0.02, "Si": {"least": -0.07, "greatest": 0.03}, "Co": -0.16}}, "ground_state": {"method": "r²SCAN", "program": "dft", "energy_above_hull_meV_per_atom": 0, "magnetic_order": "none"}, "run_times": {"this_property": ["The learned potential PET-OMat, first guess at the structure, which DFT may not use (5 atoms): 14 s on 4 vCPUs (AMD EPYC).", "The learned potential PET-OMat, screening and relaxations of candidate slabs, 3 runs (at most 112 atoms): from 32 s (1 face) to 2.8 min (12 faces) on 16 vCPUs (AMD EPYC), summing to 4.0 min.", "r²SCAN relaxation in a fixed cell, 4 runs (cell with vacuum): from 17 s (15 atoms, 81 k-points, 5 steps) to 98 s (40 atoms, 35 k-points, 6 steps) on 16 vCPUs (AMD EPYC), summing to 3.0 min.", "r²SCAN single point, 5 runs: from 34 s (20 atoms, 169 k-points, cell with vacuum) to 92 s (40 atoms, 70 k-points, cell with vacuum) on 16 vCPUs (AMD EPYC), summing to 4.9 min.", "r²SCAN single point, 3 runs: from 43 s (15 atoms, 169 k-points, cell with vacuum) to 67 s (5 atoms, 2,873 k-points) on 4 vCPUs (AMD EPYC), summing to 2.8 min.", "Together these used 3.4 vCPU-hours.", "These runs were for 4 cuts of its faces together."]}}